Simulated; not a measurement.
{"formula": "Cs2MnP4O12", "space_group": "P2_1/c", "property": "band gap", "method": {"name": "HSE06, without phonons or spin–orbit coupling", "program": "dft"}, "notes": ["Excitations within a partly filled d shell can absorb light far below this gap.", "Coordinates of k are in the reciprocal axes of the conventional cell.", "The remaining notes are on the crystal's structure and ground state.", "r²SCAN+U can choose the wrong magnetic order, or give one to a crystal that really has none."], "structure": {"cell": {"a": 7.996, "b": 13.307, "c": 12.618, "beta": 116.21}, "sites": [["Cs", "4e", 0.0606, 0.1216, 0.1353], ["Cs", "4e", 0.429, 0.1254, 0.8431], ["Mn", "4e", 0.2465, 0.1448, 0.4865], ["P", "4e", 0.0831, 0.5922, 0.9132], ["P", "4e", 0.1088, 0.6876, 0.7034], ["P", "4e", 0.4273, 0.6738, 0.331], ["P", "4e", 0.4466, 0.574, 0.1215], ["O", "4e", 0.0596, 0.2461, 0.3466], ["O", "4e", 0.0867, 0.0155, 0.3828], ["O", "4e", 0.0931, 0.1366, 0.5938], ["O", "4e", 0.1149, 0.5977, 0.6364], ["O", "4e", 0.1536, 0.6619, 0.8378], ["O", "4e", 0.2413, 0.6171, 0.0427], ["O", "4e", 0.2932, 0.7482, 0.229], ["O", "4e", 0.3339, 0.6231, 0.3946], ["O", "4e", 0.392, 0.2274, 0.1004], ["O", "4e", 0.4147, 0.1429, 0.3899], ["O", "4e", 0.4525, 0.0362, 0.6046], ["O", "4e", 0.4623, 0.5885, 0.2519]], "relaxed_in": "r²SCAN+U (U = 1.7 eV on Mn)", "starting_structure": "a measured one from the Crystallography Open Database"}, "values": {"band_gap_eV": 5.71, "gap_type": "direct", "valence_top_at": "Γ", "conduction_bottom_at": "Γ", "least_direct_gap_eV": 5.71, "sizes_of_the_largest_moments_within_atomic_spheres_μB": {"Mn": 4.33}}, "ground_state": {"method": "r²SCAN+U", "program": "dft", "energy_above_hull_meV_per_atom": 0, "band_gap_eV": 4.71, "magnetic_order": "antiferromagnetic"}, "notes_on_the_results": {"notes": ["The valence bands are as high at the zone-boundary point k = (0, 0.5, 0), to within 0.01 eV."], "on_the_method": {"known_error": "We have no test on such salts of divalent manganese, and in our tests on ten ionic halides without moments, to which it gave 4 to 6 eV, HSE06 was 1.1 to 2.6 eV narrower than the measured band gap."}}, "run_times": {"this_property": ["HSE06 single point with band energies (76 atoms, 4 k-points, bands at 6 k-points, spin-polarised): 1.7 min on 32 vCPUs (AMD EPYC)."]}}